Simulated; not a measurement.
{"formula": "Fe2F5·2H2O", "space_group": "C2/c", "property": "magnetic ground state among collinear orders", "method": {"name": "r²SCAN+U (U = 2.5 eV on Fe)", "program": "dft", "known_error": "On oxides and halides with a U in our tests, it told rightly whether a magnet has a net moment or is an antiferromagnet in 158 of 184, missed measured ordered moments by 0.3 μB on average, and gave an order to 10 of 11 that really have none. Its competing phases and elements may have used one too. Put on one zero, their energies agreed within 0.13 meV per atom in nine of ten, but about one magnetic run in fifty ended in another state."}, "notes": ["The moments are spins alone, and a site's is that within a sphere whose radius is about 0.4 of its atom's shortest bond.", "A label such as Fe2 counts that element's sites, in the structure's order.", "In our tests on five chlorides and bromides, the gap in r²SCAN with a U was up to 1.5 eV too narrow. We have tested no fluoride, whose gap may be several eV too narrow.", "With a U, an order of the d orbitals can distort a crystal far more than it really does."], "caution": "Some of these results are doubtful; see the notes after them.", "structure": {"cell": {"a": 13.242, "b": 6.562, "c": 7.48, "beta": 123.98}, "sites": [["Fe", "4a", 0, 0, 0], ["Fe", "4c", 0.25, 0.25, 0], ["O", "8f", 0.1875, 0.4478, 0.438], ["H", "8f", 0.1608, 0.3716, 0.3077], ["H", "8f", 0.1654, 0.3664, 0.5198], ["F", "4e", 0, 0.0842, 0.25], ["F", "8f", 0.124, 0.2021, 0.669], ["F", "8f", 0.1256, 0.1996, 0.0774]], "relaxed_in": "r²SCAN+U (U = 2.5 eV on Fe)", "starting_structure": "a measured one from the Crystallography Open Database"}, "values": {"magnetic_order": "antiferromagnetic", "kind_of_order_is_decided_in_this_method": false, "net_moment_μB_per_formula_unit": 0.0, "site_moments_μB": {"Fe2": [3.5, -3.5], "Fe1": [4.08, -4.08], "F2": [0.11, -0.11], "F3": [0.06, -0.06]}, "list_of_orders": [{"order": "the ground state's order (spins opposed in half of the Fe–Fe pairs at 3.71 Å, all at 3.74 Å, all at 4.98 Å and all at 5.50 Å)", "energy_meV_per_magnetic_atom": -41}, {"order": "spins opposed in half of the Fe–Fe pairs at 3.71 Å, all at 3.74 Å, none at 4.98 Å and none at 5.50 Å", "energy_meV_per_magnetic_atom": -41}, {"order": "spins opposed in half of the Fe–Fe pairs at 3.71 Å, all at 3.74 Å, all at 4.98 Å and none at 5.50 Å", "energy_meV_per_magnetic_atom": -40}, {"order": "spins opposed in half of the Fe–Fe pairs at 3.71 Å, all at 3.74 Å, none at 4.98 Å and all at 5.50 Å", "energy_meV_per_magnetic_atom": -40}, {"order": "parallel spins", "energy_meV_per_magnetic_atom": 0}]}, "measured": ["Measured on Fe2F5(H2O)2 (Imma): saturation moment per atom 0.0923 μB.", "Measured on Fe2F5(H2O)2 (Imma): saturation moment per atom 0.0631 μB.", "Measured on Fe2F5(H2O)2 (Imma): saturation moment per atom 0.0631 μB (powder, spontaneous moment, low temperature, magnetization)."], "ground_state": {"method": "r²SCAN+U", "program": "dft", "energy_above_hull_meV_per_atom": 1}, "notes_on_the_results": {"notes": ["By their coarse meshes of k-points, the list's energies can be several meV off.", "The crystal's structure is within 0.1 Å of space group Imma.", "The crystal's relaxation began in space group Imma with 26 atoms in the primitive cell, and didn't keep that symmetry.", "The magnetic order is undecided, since the lowest states are too close to rank with confidence. One of them has a net moment of 4.0 μB per formula unit, and the values are for another. Spins are opposed in all of the Fe1–Fe2 pairs at 3.69 Å and in none at 3.71 Å. The pairs that F bridges at over 140° are Fe–F–Fe at 3.74 Å (147°), all opposed.", "This is the lowest state found from 13 collinear starts. The list's distances and energies, per Fe, are from rougher runs with fewer k-points, on the structure relaxed from parallel spins. With the two compared states relaxed and with the full k-points, this state lies 43 meV per Fe below parallel spins. The list leaves out further states, from −40 up.", "The electrons with a U may settle in several states, and this is the lowest that a search found in this cell. The orbitals with a U have less symmetry than the starting structure, and the atoms were free to follow."]}}